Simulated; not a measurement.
{"formula": "Li2RuO4", "space_group": "P4_122", "property": "electric field gradients and quadrupole couplings", "method": {"name": "r²SCAN", "program": "dft", "known_error": "In our tests on 74 crystals, none a known magnet or with a U, 83 quadrupole couplings lay typically 10% from the measured ones, but small ones can be far off, and in four salts with nearly degenerate d orbitals Fe's Mössbauer splittings were mostly 1.6 to 3 times too large."}, "notes": ["The gradients are for atoms at rest. Vzz is the tensor's principal value of largest size. A coupling is the size of eQVzz/h, for the isotope's tabulated quadrupole moment Q (Stone, IAEA, INDC(NDS)-0833, 2021). A site's number counts its element's sites in the structure's order.", "The gradients are those of the magnetic state, whose order, uneven filling of the orbitals or slight distortion can give a site a gradient or an asymmetry that the structure's symmetry forbids. Where it makes a site's atoms differ, the largest is given. An NQR line leaves out the hyperfine field of that order, which would split it.", "The remaining notes are on the crystal's structure and ground state.", "Without a U, r²SCAN can turn an insulating oxide or halide with moments into a metal.", "r²SCAN can give a metal moments that are too large, or that the real one lacks, and can choose the wrong order."], "caution": "Some of these results are doubtful; see the notes after them.", "values": {"sites": {"Li1": {"Vzz_1e21_V_per_m2": 0.06, "asymmetry": 0.51, "Vzz_axis": "at 68° to its shortest bond (to O)", "isotope": "7Li", "quadrupole_coupling_size_MHz": 0.059, "highest_NQR_line_MHz": 0.031}, "Li2": {"Vzz_1e21_V_per_m2": 0.03}, "Ru": {"Vzz_1e21_V_per_m2": -9.06, "asymmetry": 0.46, "isotope": "101Ru", "quadrupole_coupling_size_MHz": 101, "highest_NQR_line_MHz": 29.1}, "O1": {"Vzz_1e21_V_per_m2": 4.88, "asymmetry": 0.75, "isotope": "17O", "quadrupole_coupling_size_MHz": 3.02, "highest_NQR_line_MHz": 0.832}, "O2": {"Vzz_1e21_V_per_m2": -5.97, "asymmetry": 0.64, "isotope": "17O", "quadrupole_coupling_size_MHz": 3.69, "highest_NQR_line_MHz": 1.04}}}, "structure": {"cell": {"a": 5.953, "c": 8.187}, "sites": [["Li", "4a", 0, 0.2354, 0], ["Li", "4c", 0.2585, 0.2585, 0.375], ["Ru", "4b", 0.5, 0.2238, 0], ["O", "8d", 0.0291, 0.2693, 0.7399], ["O", "8d", 0.2714, 0.4816, 0.9801]], "relaxed_in": "r²SCAN", "starting_structure": "a calculated one from the Alexandria database"}, "ground_state": {"method": "r²SCAN", "program": "dft", "energy_above_hull_meV_per_atom": 44, "magnetic_order": "ferromagnetic"}, "notes_on_the_results": {"notes": ["At Ru, O1 and O2, a coarser mesh of k-points may change the gradient by up to a quarter, or by 0.04 × 10²¹ V/m² where it is small.", "At Li2 the asymmetry comes out as 0.00, with Vzz at 46° to its shortest bond (to O), and 7Li's coupling and highest NQR line as 0.033 and 0.017 MHz. Only Vzz is given as a value, and it shows only that the gradient is near zero, since in a metal so small a one may be mostly the k-mesh's noise.", "The remaining notes are on the crystal's structure and ground state.", "The ground state leaves out spin–orbit coupling, which is strong on Ru, and can change or remove the moments, and with them the order and any gap."]}, "run_times": {"this_property": ["r²SCAN single point with electric field gradients, 2 runs (28 atoms, spin-polarised): 52 s (245 k-points) and 68 s (360 k-points) on 16 vCPUs (Intel Xeon)."]}}